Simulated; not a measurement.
{"material": "Pm-3m ZrRu(111) on I4/mmm WSi₂(110)", "family": "joints between two conductors", "design": {"substrate": "WSi2", "film": "ZrRu", "fit": 1}, "method": "One abrupt interface between two stoichiometric slabs in vacuum, at 0 K, with the film strained to the substrate. Indices are on the axes of each space group's standard setting. Each crystal was relaxed beforehand in r²SCAN+rVV10 in VASP. The learned potential PET-MAD ranked its faces and endings, and with D3 chose the arrangement, and but for magnetic metals and some other magnets set the film's thinning and inner displacements and each slab's far face, which DFT holds as they are. r²SCAN+rVV10 in our DFT code (PAW, 480 eV, dipole correction) relaxed up to 6 Å on each side of the interface, and the same atoms of each slab alone, for up to three pairs of endings. The values are those of the pair with the highest work of separation less the cost of its two cuts, which is the potential's less what the bare slabs gain in DFT.", "check_against_measurements": {"summary": "The works were compared with published values for 30 pairs. The 6 pairs of solid elements, whose values rest on estimated surface energies, were 0.27 J/m² off (root mean square), but the 24 of a metal on a carbide, nitride or boride, mostly measured as liquid drops and then raised by 28% (the median by which the solid metals' calculated surface energies exceed their liquids' measured surface tensions), were 1.3 J/m² too high on average, and their differences hardly beat predicting none (1.15 against 1.26 J/m²). The work functions of 41 faces, nearly all of elements, were 0.31 eV off, and 0.11 eV too low on average. Works between other compounds, and the distance, are unchecked. About a fifth of the library was added after this comparison: most of its magnets, ordered alloys and semimetals, every crystal of over 24 atoms, and those with Pr, Nd or a noble gas.", "properties": {"work of separation": {"bar": "missed, with an error in a change of 1.18 J/m², against a bar of 0.45 and 1.44 for predicting no change", "least_change_taken_as_resolved": "1.45 J/m²"}, "contact potential": {"bar": "missed, with an error in a change of 0.41 eV, against a bar of 0.30 and 0.82 for predicting no change", "least_change_taken_as_resolved": "0.45 eV"}}}, "warnings": ["Nothing tests how far the two crystals would react in time, or whether this interface could be grown. Other faces, endings or oxygen contents can give very different values."], "substrate": {"formula": "WSi2", "space_group": "I4/mmm", "lattice_lengths_A": [3.204, 3.204, 7.795], "face": "(110)", "cells_in_the_ending": 1, "outer_planes_before_relaxing": "WSi₂, WSi₂ at 2.3 Å", "on_the_relaxed_bare_face": "each element's outermost atom lies at a depth of 0.0 Å for Si and 0.1 Å for W", "bare_work_function_eV": 4.33}, "film": {"formula": "ZrRu", "space_group": "Pm-3m", "lattice_lengths_A": [3.254, 3.254, 3.254], "face": "(111)", "cells_in_the_ending": 1, "outer_planes_before_relaxing": "Ru, Zr at 0.9 Å, Ru at 1.9 Å, Zr at 2.8 Å", "on_the_relaxed_bare_face": "each element's outermost atom lies at a depth of 0.0 Å for Ru and 0.6 Å for Zr", "note": "The lattice lengths are the unstrained crystal's, and the bare levels the strained film's.", "bare_work_function_eV": 4.08}, "fit": "1 cell of ZrRu(111) on 1 of WSi₂(110), with [1-10] along [1-11], in 17.7 Å² and 32 atoms; the film is strained by −1.6% and −2.2% in the plane and +2.4% along its normal", "values": {"work_of_separation_J_per_m2": 4.9, "shortest_distance_across_A": 2.37, "contact_potential_eV": -0.25}, "standard_errors": {}, "definitions": {"work_of_separation_J_per_m2": "The energy to part the interface into two relaxed slabs, with the film still strained.", "shortest_distance_across_A": "The shortest distance between an atom of the substrate and one of the film.", "contact_potential_eV": "The film's work function less the substrate's, on the bare faces that join."}, "search": ["the learned potential PET-MAD, with D3's dispersion, relaxed 32 placings of 2 pairs of endings, and has a work of separation of 4.95 J/m² for this one", "WSi₂ ends, before relaxing and in one cell of its face, in WSi₂, WSi₂ at 2.3 Å", "ZrRu ends, before relaxing and in one cell of its face, in Ru, Zr at 0.9 Å, Ru at 1.9 Å, Zr at 2.8 Å"], "other_endings": [], "bonding": "shortest distance across 2.37 Å (Ru–Si, the film's atom first); contacts within 1.17 times their covalent radii and 0.7 Å of both atoms' shortest: Ru–Si 11.3 per nm² at 2.37–2.39 Å, Zr–Si 5.7 per nm² at 2.87 Å, Zr–W 5.7 per nm² at 2.97 Å, Ru–W 11.3 per nm² at 3.04–3.05 Å", "structure": {"cell_A": [[4.508, 0.0, 0.0], [-2.231, 3.917, 0.0], [0.0, 0.0, 40.32]], "symbols": "W Si Si W Si Si W Si Si W Si Si W Si Si W Si Si Zr Ru Zr Ru Zr Ru Zr Ru Zr Ru Zr Ru Zr Ru", "substrate_atoms": 18, "positions_from_the_learned_potential_A": [[1.14, 1.96, 7.6], [-1.13, 3.28, 7.44], [3.41, 0.64, 7.44], [0.0, 0.0, 9.79], [2.26, 1.31, 9.72], [0.02, 2.61, 9.72], [1.14, 1.96, 12.0], [-1.12, 3.27, 12.0], [3.39, 0.65, 12.0], [2.28, 3.92, 14.24], [2.26, 1.31, 14.25], [0.02, 2.61, 14.25], [1.14, 1.96, 16.47], [-1.12, 3.27, 16.52], [3.39, 0.65, 16.52], [0.0, 0.0, 18.67], [2.29, 1.29, 18.81], [0.03, 2.6, 18.73], [-1.03, 3.23, 32.88], [1.21, 1.93, 31.91], [3.46, 0.62, 31.13], [-1.04, 3.24, 30.13], [1.21, 1.93, 29.16], [3.45, 0.63, 28.19], [-1.04, 3.24, 27.23], [1.2, 1.94, 26.26], [3.45, 0.63, 25.27], [-1.04, 3.24, 24.36], [1.2, 1.94, 23.38], [3.45, 0.63, 22.48], [-1.05, 3.25, 21.32], [1.16, 1.96, 20.76]], "relaxed_positions_A": [[1.14, 1.96, 7.6], [-1.13, 3.28, 7.44], [3.41, 0.64, 7.44], [0.0, 0.0, 9.79], [2.26, 1.31, 9.72], [0.02, 2.61, 9.72], [1.14, 1.96, 12.0], [-1.12, 3.27, 12.0], [3.39, 0.65, 12.0], [2.28, 3.92, 14.26], [2.25, 1.31, 14.26], [0.02, 2.61, 14.26], [1.14, 1.96, 16.5], [-1.12, 3.27, 16.54], [3.4, 0.65, 16.54], [-0.01, 0.01, 18.75], [2.27, 1.3, 18.8], [0.02, 2.61, 18.78], [-1.0, 3.21, 32.92], [1.24, 1.9, 31.94], [3.48, 0.6, 31.16], [-1.01, 3.21, 30.17], [1.23, 1.91, 29.2], [3.48, 0.6, 28.23], [-1.02, 3.22, 27.26], [1.23, 1.91, 26.3], [3.48, 0.61, 25.31], [-1.01, 3.22, 24.42], [1.23, 1.91, 23.42], [3.49, 0.6, 22.55], [-1.03, 3.23, 21.38], [1.15, 1.96, 20.78]], "largest_force_eV_per_A": 0.023}, "run_times": ["structure search with the learned potential PET-MAD and D3 (32 atoms): 95 s on 16 vCPUs (AMD EPYC).", "r²SCAN+rVV10 relaxation of a slab in our DFT code, 3 runs (14 to 32 atoms): 25 to 57 s each on 16 vCPUs (AMD EPYC).", "r²SCAN+rVV10 single point of a slab in our DFT code, 3 runs (14 to 32 atoms): 18 to 51 s each on 16 vCPUs (AMD EPYC)."]}